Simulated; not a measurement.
{"formula": "NdC6N9", "space_group": "Cmcm", "property": "electric field gradients and quadrupole couplings", "method": {"name": "r²SCAN", "program": "our DFT code", "known_error": "In our tests on 74 crystals, 83 quadrupole couplings of various elements lay typically 10% from the measured ones, and within 25% four times in five, though small ones can be far off."}, "notes": ["The gradients are for atoms at rest. Vzz is the tensor's principal value of largest size. A coupling is the size of eQVzz/h, for the isotope's tabulated quadrupole moment Q (Stone, IAEA, INDC(NDS)-0833, 2021). A site's number counts its element's sites in the structure's order.", "Any hyperfine field from the 4f moments of Nd is left out.", "The remaining notes are on the crystal's structure and ground state.", "Nd is calculated as trivalent, with its 4f electrons held in the core, so their moment and levels are left out. Its PAW file is pslibrary's, regenerated with an added f projector that was set by agreement with VASP.", "The gap in r²SCAN is usually too narrow, but the 4f levels that are left out, above all Pr's and Tb's, can really lie inside a wide gap, and make the real one narrower still."], "caution": "Some of these results are doubtful; see the notes after them.", "structure": {"cell": {"a": 7.855, "b": 11.582, "c": 10.272}, "sites": [["Nd", "4c", 0, 0.2138, 0.25], ["C", "8g", 0.1425, 0.9144, 0.25], ["C", "16h", 0.1435, 0.3554, 0.5499], ["N", "4c", 0, 0.9713, 0.25], ["N", "8f", 0, 0.3419, 0.011], ["N", "8g", 0.2255, 0.3686, 0.25], ["N", "16h", 0.2218, 0.1361, 0.0964]], "relaxed_in": "r²SCAN", "starting_structure": "a measured one from the Crystallography Open Database"}, "values": {"sites": {"Nd": {"Vzz_1e21_V_per_m2": null}, "C1": {"Vzz_1e21_V_per_m2": -2.78, "asymmetry": 0.19}, "C2": {"Vzz_1e21_V_per_m2": -2.79, "asymmetry": 0.12}, "N1": {"Vzz_1e21_V_per_m2": 7.96, "asymmetry": 0.61, "Vzz_axis": "along a", "isotope": "14N", "quadrupole_coupling_size_MHz": 3.93, "highest_NQR_line_MHz": 3.55}, "N2": {"Vzz_1e21_V_per_m2": 7.82, "asymmetry": 0.55, "Vzz_axis": "along a", "isotope": "14N", "quadrupole_coupling_size_MHz": 3.87, "highest_NQR_line_MHz": 3.43}, "N3": {"Vzz_1e21_V_per_m2": 3.1, "asymmetry": 0.93, "Vzz_axis": "at 88° to its shortest bond (to C)", "isotope": "14N", "quadrupole_coupling_size_MHz": 1.53, "highest_NQR_line_MHz": 1.5}, "N4": {"Vzz_1e21_V_per_m2": -3.24, "asymmetry": 0.89, "Vzz_axis": "towards a neighbouring C", "isotope": "14N", "quadrupole_coupling_size_MHz": 1.6, "highest_NQR_line_MHz": 1.56}}}, "ground_state": {"method": "r²SCAN", "program": "our DFT code", "energy_above_hull_meV_per_atom": 279, "magnetic_order_without_4f_moments": "none"}, "notes_on_the_results": {"notes": ["In 10²¹ V/m², Vzz comes out as −12.1 (asymmetry 0.23) at Nd. That isn't given as a value, since the 4f electrons are frozen as a round shell, which leaves out their own gradient.", "By Löwdin's projections, N1's p orbital along the axis of Vzz holds 1.12 electrons, and the two across it 1.48 each on average; N2's p orbital along the axis of Vzz holds 1.12 electrons, and the two across it 1.48 each on average; N4's p orbital along the axis of Vzz holds 1.41 electrons, and the two across it 1.24 each on average. These counts move charge from anions to cations, so they compare only between sites with like neighbours, and to about 0.03 electron. In our tests such counts followed large changes of a gradient, but not always those of about 10%.", "Where the asymmetry is near 1, Vzz's sign and axis say little."]}, "run_times": {"this_property": ["Our DFT code, r²SCAN single point with electric field gradients (32 atoms, 96 k-points): 11 s on 16 vCPUs (AMD EPYC).", "Our DFT code, r²SCAN single point (32 atoms, 96 k-points): 14 s on 16 vCPUs (AMD EPYC).", "Together these used 6.7 vCPU-minutes."]}}